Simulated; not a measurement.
{"formula": "Ag6ScF12", "space_group": "R-3", "property": "magnetic ground state among collinear orders", "method": {"name": "r²SCAN", "program": "dft", "known_error": "On oxides and halides that come out as metals without a U in our tests, it told rightly whether a magnet has a net moment or is an antiferromagnet in 25 of 44, and gave moments to 32 of 38 that have no magnetic order. Its competing phases and elements may have used any of our builds. Put on one zero, their energies agreed within 0.13 meV per atom in nine of ten, but about one magnetic run in fifty ended in another state."}, "notes": ["The moments are spins alone, and a site's is that within a sphere whose radius is about 0.4 of its atom's shortest bond.", "A label such as F1 counts that element's sites, in the structure's order.", "Without a U, r²SCAN can turn an insulating oxide or halide with moments into a metal.", "r²SCAN can give a metal moments that are too large, or that the real one lacks, and can choose the wrong order."], "caution": "Some of these results are doubtful; see the notes after them.", "structure": {"cell": {"a": 10.192, "c": 9.331}, "sites": [["Ag", "18f", 0.0454, 0.2522, 0.6517], ["Sc", "3a", 0, 0, 0], ["F", "18f", 0.0155, 0.2337, 0.4031], ["F", "18f", 0.0426, 0.1829, 0.8819]], "relaxed_in": "r²SCAN", "starting_structure": "a calculated one from the Alexandria database"}, "values": {"magnetic_order": "ferromagnetic", "kind_of_order_is_decided_in_this_method": false, "net_moment_μB_per_formula_unit": 3.0, "magnetisation_T": 0.12, "site_moments_μB": {"Ag": 0.32, "F1": 0.13, "F2": 0.03}, "spin_polarisation_at_fermi_level_percent": -100, "whole_band_gap_of_the_insulating_spin_eV": 2.75, "list_of_orders": [{"order": "parallel spins", "energy_meV_per_magnetic_atom": 0}, {"order": "spins opposed in 1/3 of the Ag–Ag pairs at 3.68 Å, 1/3 at 3.69 Å and none at 3.76 Å", "energy_meV_per_magnetic_atom": 3.8}, {"order": "spins opposed in all of the Ag–Ag pairs at 3.68 Å, all at 3.69 Å and none at 3.76 Å", "energy_meV_per_magnetic_atom": 8.4}, {"order": "spins opposed in none of the Ag–Ag pairs at 3.68 Å, 1/3 at 3.69 Å and 1/3 at 3.76 Å", "energy_meV_per_magnetic_atom": 10.7}]}, "ground_state": {"method": "r²SCAN", "program": "dft", "energy_above_hull_meV_per_atom": 9}, "notes_on_the_results": {"notes": ["By their coarse meshes of k-points, the list's energies can be several meV off.", "The polarisation is averaged over about 0.1 eV, and is negative since it favours the minority spin.", "The magnetic order is undecided, since the lowest states are too close to rank with confidence. One of them has opposed spins and no net moment, and the values are for another.", "This is the lowest state found from ten collinear starts. The list's distances and energies, per Ag, are from rougher runs with fewer k-points, on the structure relaxed from parallel spins. With the full k-points, and relaxed only where that promised a gain, the best other state lies 3.7 meV per Ag higher. The list leaves out further states, from +11.0 up.", "It is a half-metal, with its gap in the majority spin."]}}